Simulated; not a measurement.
{"formula": "PdTe", "space_group": "R3m", "property": "relaxed structure and formation energy", "method": {"name": "r²SCAN", "program": "dft", "known_error": "On compounds other than oxides and halides in our tests, it missed measured formation enthalpies by 0.06 eV per atom and volumes by 1.6% on average. Its competing phases and elements may have used any of our builds. Put on one zero, their energies agreed within 0.13 meV per atom in nine of ten, but about one magnetic run in fifty ended in another state."}, "notes": ["A learned potential took the relaxation's first steps, and DFT finished it. No distortion of lower symmetry was looked for, except any that an order of spins or orbitals brings, so the crystal may be unstable against one.", "The values with spin–orbit coupling rest on a further run, with no atom moved. All the others leave it out.", "The hull is built from a list of measured and predicted phases of these elements, in the same method. Most of those were relaxed by a learned potential and then loosely by DFT, which in a few left the potential's cell as it was.", "In our tests the cohesive energies of 22 transition metals missed by 0.4 eV per atom on average, and a compound carries its elements' errors in proportion.", "The states at the Fermi level are averaged over about 0.1 eV.", "The formation energy is relative to fcc Pd (ferromagnetic in r²SCAN, unlike the real metal; the moments lower that metal by about 10 meV per Pd atom) and trigonal Te."], "structure": {"cell": {"a": 11.194, "c": 3.769}, "sites": [["Pd", "9b", 0.0848, 0.9152, 0], ["Te", "9b", 0.2202, 0.7798, 0.154]], "relaxed_in": "r²SCAN", "before_relaxation": {"source": "a calculated one from the Open Quantum Materials Database", "space_group": "R3m", "cell": {"a": 11.221, "c": 3.761}, "sites": [["Pd", "9b", 0.0853, 0.9147, 0], ["Te", "9b", 0.2193, 0.7807, 0.1575]]}}, "values": {"formation_energy_eV_per_atom": -0.369, "energy_above_hull_meV_per_atom": 5, "cohesive_energy_eV_per_atom": 3.55, "band_gap_eV": 0.0, "states_at_fermi_level_per_eV_per_atom": 0.42, "unenhanced_sommerfeld_coefficient_mJ_per_K2_per_mol_of_atoms": 0.99, "density_g_per_cm3": 8.55, "volume_Å3_per_atom": 22.72, "magnetic_order": "none", "formation_energy_with_spin_orbit_eV_per_atom": -0.359, "band_gap_with_spin_orbit_eV": 0.0, "states_at_fermi_level_with_spin_orbit_per_eV_per_atom": 0.43, "dimensions_of_bonding": 3, "is_polar": true, "nearest_neighbours_Å": {"Pd–Te": 2.69}, "neighbours": {"Pd": "5 Te (1 at 2.69, 2 at 2.70 and 2 at 2.76 Å) and 2 Pd at 2.85 Å", "Te": "5 Pd (1 at 2.69, 2 at 2.70 and 2 at 2.76 Å)"}, "lowest_mixture_of_other_formulas": [{"formula": "Pd3Te2", "space_group": "R32", "share_of_atoms": 0.625, "formation_energy_eV_per_atom": -0.398, "structure_is_from": "OQMD"}, {"formula": "PdTe2", "space_group": "P-3m1", "share_of_atoms": 0.375, "formation_energy_eV_per_atom": -0.334, "structure_is_from": "the Materials Project"}], "energy_above_that_mixture_meV_per_atom": 5}, "measured": ["Measured on PdTe (P63/mmc): Sommerfeld coefficient 3.15 mJ/(K² mol of atoms) (below 10 K, from the heat capacity, on a polycrystal).", "Measured on PdTe (P63/mmc): band gap 0 eV (a metal, no gap).", "Measured on PdTe (NiAs type, P63/mmc): band gap 0 eV (a metal, no gap).", "Measured on PdTe (P63/mmc): cohesive energy 626 kJ/mol (heats of formation).", "Measured on PdTe (kotulskite, nickeline type, P63/mmc): density 9.18 g/cm³.", "Measured on PdTe (kotulskite, P63/mmc): formation enthalpy -37.7 kJ/mol (298.15 K).", "Measured on PdTe (P63/mmc): formation enthalpy -39 kJ/mol (298 K).", "Measured on PdTe (P63/mmc): formation enthalpy -9 kcal/mol (298 K).", "Measured on TePd (P63/mmc): volume 21.17 Å³/atom (diffraction)."], "notes_on_the_results": {"notes": ["Through its 5 Te, Pd shares edges with 4 Pd, and corners with 12 Pd (Pd–Te–Pd 110 to 129°).", "Another structure of this formula, a measured one (COD 1538227) in space group P6_3/mmc, lies 18 meV per atom above the crystal.", "No lower state came from starting with parallel spins."]}, "run_times": {"relaxation_and_ground_state": ["The learned potential PET-MAD, first guess at the structure, which DFT may not use (6 atoms): 16 s on 4 vCPUs (AMD EPYC).", "r²SCAN single point, 5 runs (6 atoms): from 8 s (250 k-points, light settings) to 20 s (250 k-points, spin-polarised, light settings) on 4 vCPUs (AMD EPYC), summing to 73 s.", "r²SCAN relaxation (6 atoms, 320 k-points, 5 steps): 24 s on 4 vCPUs (AMD EPYC).", "r²SCAN single point with band energies (6 atoms, 432 k-points, bands at 200 k-points): 56 s on 4 vCPUs (AMD EPYC).", "r²SCAN single point with density of states (6 atoms, 160 k-points, 1,280-point k-mesh for the density of states): 23 s on 4 vCPUs (AMD EPYC).", "r²SCAN+SOC single point with density of states (6 atoms, 160 k-points, 1,280-point k-mesh for the density of states): 15 s on 16 vCPUs (AMD EPYC).", "Together these used 17 vCPU-minutes."]}}